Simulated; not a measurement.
{"formula": "PaHIBr", "space_group": "R3m", "property": "band gap", "method": {"name": "HSE06, without phonons or spin–orbit coupling", "program": "dft", "known_error": "We have no test on such magnets, and in our tests on four magnetic dioxides of actinides HSE06 missed the measured gap by 0.3 eV on average."}, "notes": ["HSE06 with spin–orbit coupling isn't set up here for magnets.", "Spin–orbit coupling, which is left out, splits a partly filled f shell, and may change this gap markedly.", "The remaining notes are on the crystal's structure and ground state.", "Few compounds of Pa have been made, so a missing competing phase is likelier than usual.", "A partly filled 5f shell has several states in r²SCAN, and a calculation can end in one that is up to 0.1 eV per atom above the lowest, with another gap and another ranking of the magnetic orders. In our tests, r²SCAN's volumes for metals with moments on uranium, plutonium or americium ran from 6% too small to 15% too large.", "The ground state's moments on protactinium are the spins alone, without the orbital moments that spin–orbit coupling brings. The real moments on protactinium, and their order, may be quite different, and in many such metals they vanish.", "DFT can miss strong correlation in the 5f bands of protactinium, so the real states at the Fermi level may be quite different.", "Without a U, r²SCAN+rVV10 can turn an insulating oxide or halide with moments into a metal.", "r²SCAN+rVV10 can give a metal moments that are too large, or that the real one lacks, and can choose the wrong order."], "caution": "Some of these results are doubtful; see the notes after them.", "structure": {"cell": {"a": 3.923, "c": 22.762}, "sites": [["Pa", "3a", 0, 0, 0], ["H", "3a", 0, 0, 0.3344], ["I", "3a", 0, 0, 0.7657], ["Br", "3a", 0, 0, 0.5778]], "relaxed_in": "r²SCAN+rVV10", "starting_structure": "a calculated one from the Alexandria database"}, "values": {"band_gap_eV": 0.29, "gap_type": "direct", "valence_top_at": "Γ", "conduction_bottom_at": "Γ", "least_direct_gap_eV": 0.29, "band_gap_with_spin_orbit_eV": null}, "ground_state": {"method": "r²SCAN+rVV10", "program": "dft", "energy_above_hull_meV_per_atom": 5, "band_gap_eV": 0.0, "band_gap_with_spin_orbit_eV": 0.0, "magnetic_order": "ferromagnetic", "kind_of_order_is_decided_in_this_method": false}, "notes_on_the_results": {"notes": ["Both edges belong to the majority spin.", "HSE06's state is the lower of two that were found with the d or f orbitals filled differently, by 6 meV per atom.", "The remaining notes are on the crystal's structure and ground state.", "The magnetic order is undecided, since the lowest states are too close to rank with confidence."]}, "run_times": {"this_property": ["HSE06 single point with band energies, 3 runs (4 atoms, 196 k-points, spin-polarised): from 94 s to 6.7 min (both of those: bands at 5 k-points) on 16 vCPUs, summing to 12 min.", "PBEsol+U single point, 2 runs (4 atoms, 32 k-points, spin-polarised): 9 to 15 s each on 4 vCPUs (Intel Xeon).", "PBEsol+U search for the lowest filling of the orbitals (4 atoms, 32 k-points, spin-polarised, light settings): 84 s on 4 vCPUs (Intel Xeon).", "Together these used 3.2 vCPU-hours."]}}